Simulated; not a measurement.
{"formula": "MgZr4Rh", "space_group": "P4/mmm", "property": "orbital make-up of the electronic states", "method": {"name": "r²SCAN, with Löwdin's projections of the states", "program": "our DFT code", "known_error": "In our tests on 61 crystals, our DFT code and VASP agreed within 0.05 eV on a centre and 1 point on a share nine times in ten, but another choice of orbitals often changes a share by 10 to 60% of itself, and typically moves a centre by 0.1 eV, or by 0.3 for an early metal's d and 0.7 for a metal's p."}, "notes": ["Our DFT code projects the states on free atoms' orbitals, made orthogonal by Löwdin's method, and our own script averages over energy, so counts and shares are approximate.", "A shell's centre is the mean energy of the middle 80% of its filled states, over all its element's atoms, and its marks are the means around their 10% and 90% points. Its count includes its share of the bonds, so a formally empty shell has one too.", "Energies are from the Fermi level, and states are counted down to −12 eV, or −17 for Zr 4d. A shell may have gaps between its marks, so its centre is a mean and needn't be a level. Weight in a distant band can pull a mark far out, and the centre too.", "Densities of states are of both spins, and are converged to about 5%, except beside narrow peaks and in dips. Those at the Fermi level are averaged over about 0.1 eV, so beside a steep edge they take in its tail.", "The rest of the states lies in shells that aren't named, such as most elements' outer s, or in no orbital, as between the atoms. Most metals' empty p shells aren't projected on, so their neighbours' counts and shares take in part of that weight."], "values": {"filled_shells": {"Zr 4d": {"electrons_per_atom": 3.1, "centre_eV": -1.68, "lower_mark_eV": -3.6, "upper_mark_eV": -0.5}, "Rh 4d": {"electrons_per_atom": 8.3, "centre_eV": -3.06, "lower_mark_eV": -4.1, "upper_mark_eV": -1.3}}, "states_at_the_fermi_level_per_eV_per_atom": 0.7, "mean_states_per_eV_per_atom_in_ranges_from_the_fermi_level": {"−1.5 to 0 eV": 0.97, "−0.3 to 0 eV": 0.64, "0 to 0.3 eV": 0.81, "0 to 1.5 eV": 1.12}, "shares_at_the_fermi_level_percent": {"Zr 4d": 66, "Rh 4d": 12, "the rest": 23}, "states_at_the_fermi_level_per_eV_per_atom_of_its_element": {"Zr 4d": 0.69, "Rh 4d": 0.49}}, "structure": {"cell": {"a": 3.294, "c": 11.772}, "sites": [["Mg", "1a", 0, 0, 0], ["Zr", "2g", 0, 0, 0.361], ["Zr", "2h", 0.5, 0.5, 0.1852], ["Rh", "1d", 0.5, 0.5, 0.5]], "relaxed_in": "r²SCAN", "starting_structure": "a calculated one from the Open Quantum Materials Database"}, "ground_state": {"method": "r²SCAN", "program": "our DFT code", "energy_above_hull_meV_per_atom": 12, "magnetic_order": "none"}, "notes_on_the_results": {"notes": ["Within 1.5 eV of the Fermi level the density of states, per eV and atom and averaged over about 0.1 eV, is highest (2.07) at the upper end of that range. Within 1.5 eV of the Fermi level it is lowest (0.62) at −0.30 eV."]}, "run_times": {"this_property": ["Our DFT code, r²SCAN single point with density of states (6 atoms, 363 k-points, 2,400-point k-mesh for the density of states): 35 s on 4 vCPUs (AMD EPYC)."]}}